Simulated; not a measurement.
{"formula": "Rb3CmBr6", "space_group": "P2_1/c", "property": "relaxed structure and formation energy", "method": {"name": "r²SCAN+rVV10", "program": "dft", "known_error": "On compounds of Pa to Cm in our tests, with or without rVV10, it missed over 50 measured formation enthalpies by 0.07 to 0.08 eV per atom and 147 volumes by 2.2% on average."}, "notes": ["DFT took every step of the relaxation. No distortion of lower symmetry was looked for, except any that an order of spins or orbitals brings, so the crystal may be unstable against one.", "The values with spin–orbit coupling rest on a further run, with no atom moved and the spins started along c. All the others leave it out. With Pa to Cm we haven't tested the coupling's effect on the formation energy against measurement, and it can differ much between functionals and between programs.", "The hull is built from a list of measured and predicted phases of these elements, in the same method. Most of those were relaxed by a learned potential and then loosely by DFT, which in a few left the potential's cell as it was.", "In our tests the cohesive energies of Th to Cm missed by up to 1 eV per atom.", "The density takes Cm's mass number as 247.", "A label such as Rb1 counts that element's sites, in the structure's order.", "Our list of phases has no other structure of this formula, so none was compared.", "Nearly all the compounds of Cm from which the hull is built are copies of like elements' compounds, so a missing competing phase is likelier than usual.", "Curium has no stable isotope, so this crystal is radioactive.", "The gap of a halide in r²SCAN+rVV10 is typically 25 to 35% too narrow, by our tests.", "With spin–orbit coupling a gap in r²SCAN+rVV10 is usually too narrow, so it needn't be nearer the real one than the gap without.", "r²SCAN+rVV10 can choose the wrong magnetic order, or give one to a crystal that really has none."], "caution": "Some of these results are doubtful; see the notes after them.", "structure": {"cell": {"a": 7.812, "b": 8.693, "c": 13.459, "beta": 122.51}, "sites": [["Rb", "2a", 0, 0, 0], ["Rb", "4e", 0.2067, 0.0899, 0.7457], ["Cm", "2d", 0.5, 0, 0.5], ["Br", "4e", 0.1457, 0.1673, 0.447], ["Br", "4e", 0.272, 0.7187, 0.4259], ["Br", "4e", 0.4052, 0.056, 0.2671]], "relaxed_in": "r²SCAN+rVV10", "before_relaxation": {"source": "a guess, made by putting other elements into another crystal's structure, with its cell estimated from like compounds, by learned potentials and a fit to DFT's volumes", "space_group": "P2_1/c", "cell": {"a": 8.145, "b": 8.652, "c": 14.002, "beta": 124.16}, "sites": [["Rb", "2a", 0, 0, 0], ["Rb", "4e", 0.2125, 0.0754, 0.7423], ["Cm", "2d", 0.5, 0, 0.5], ["Br", "4e", 0.1634, 0.1779, 0.4445], ["Br", "4e", 0.2588, 0.7276, 0.4237], ["Br", "4e", 0.4035, 0.0552, 0.2735]]}}, "values": {"formation_energy_eV_per_atom": -2.034, "energy_above_hull_meV_per_atom": 30, "cohesive_energy_eV_per_atom": 3.59, "band_gap_eV": 3.69, "gap_is_direct": false, "least_direct_gap_eV": 3.99, "density_g_per_cm3": 4.24, "volume_Å3_per_atom": 38.54, "magnetic_order": "ferromagnetic", "kind_of_order_is_decided_in_this_method": false, "net_moment_μB_per_formula_unit": 7.0, "formation_energy_with_spin_orbit_eV_per_atom": -2.023, "band_gap_with_spin_orbit_eV": 3.4, "dimensions_of_bonding": 3, "is_polar": false, "nearest_neighbours_Å": {"Cm–Br": 2.85, "Rb–Br": 3.31}, "neighbours": {"Rb1": "6 Br (2 at 3.31, 2 at 3.32 and 2 at 3.38 Å) [RbBr₆ octahedron, angles 82 to 98°]", "Rb2": "8 Br at 3.38 to 4.25 Å [1 more Br at 4.86 Å]", "Cm": "6 Br (2 at 2.85, 2 at 2.86 and 2 at 2.87 Å) [CmBr₆ octahedron]", "Br1": "1 Cm at 2.86 Å and 4 Rb at 3.32 to 3.84 Å", "Br2": "1 Cm at 2.87 Å and 4 Rb (3 at 3.38 to 3.58 and 1 at 4.25 Å)", "Br3": "1 Cm at 2.85 Å and 3 Rb (1 at 3.31, 1 at 3.38 and 1 at 3.39 Å)"}}, "notes_on_the_results": {"notes": ["The formation energy is relative to bcc Rb, antiferromagnetic distorted double hcp Cm and solid Br₂.", "The relaxed crystal is itself among the listed phases, one built by analogy with a form of Rb₃SmBr₆.", "The magnetic order is undecided, since the lowest states are too close to rank with confidence. The spins lie 7.8 Å or more apart and hardly couple, so they would be paramagnetic at all but the lowest temperatures.", "The gap depends on the order: in r²SCAN+rVV10 and on the same k-points, another state, with opposed spins and no net moment, has a gap that is 0.09 eV wider.", "The band gap runs from the top of the valence bands at Γ in the majority spin to the bottom of the conduction bands at the zone-boundary point k = (0.5, 0, 0) in the other. The least direct gap within one spin lies at the zone-boundary point k = (0.5, 0, 0). Here k is in the reciprocal axes of the conventional cell.", "The lowest mixture of other formulas isn't listed, since one of its compounds is held out so that predictions can be checked on it. It counts in the hull as any other does."]}, "run_times": {"relaxation_and_ground_state": ["r²SCAN+rVV10 single point, 10 runs (spin-polarised): from 15 s (20 atoms, 12 k-points, light settings) to 75 s (40 atoms, 9 k-points, light settings) on 16 vCPUs, summing to 7.2 min.", "r²SCAN+rVV10 relaxation, 3 runs (20 atoms, spin-polarised): from 2.3 min (60 k-points, 2 steps) to 5.0 min (12 k-points, 12 steps) on 16 vCPUs (Intel Xeon), summing to 9.9 min.", "r²SCAN+rVV10 single point with band energies, 3 runs (20 atoms, spin-polarised): from 64 s (12 k-points, bands at 15 k-points) to 2.2 min (60 k-points, bands at 57 k-points) on 16 vCPUs (Intel Xeon), summing to 5.4 min.", "r²SCAN+rVV10+SOC single point with band energies, 2 runs (20 atoms, 12 k-points): 6.2 min (bands at 15 k-points) and 42 min (with a search for the band edges over many further k-points) on 16 vCPUs (Intel Xeon).", "Together these used 19 vCPU-hours."]}}